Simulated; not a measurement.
{"material": "amorphous Ge₀.₅Ta₀.₅O₁.₃₇N₀.₅₉ on 4H-SiC", "family": "amorphous insulators on GaN and silicon carbide", "design": {"channel": "4H-SiC", "host": "Ta", "guest": "Ge", "share": 0.5, "nitrogen": 0.3}, "what": "one cell of amorphous Ge₀.₅Ta₀.₅O₁.₃₇N₀.₅₉", "formula": "Ta18Ge18N20O51", "method": "Quenched from the melt with the learned potential PET-MAD, which also gave the vibrations, and relaxed with its cell in r²SCAN (our DFT code). The gap with vibrations is from one snapshot, so its difference from the gap at rest is noisy. A gap is at Γ. It passes over one filled level for every 20 anions, and up to as many empty ones that are spread over fewer than ten atoms. The optical permittivity is from r²SCAN in VASP.", "check_against_measurements": {"summary": "Barriers for holes were compared with 18 photoemission values from three groups, mostly of simple oxides on GaN. A change of insulator within one group's values was 0.63 eV off, against 1.03 eV for predicting no change, but among the metal oxides alone it was hardly better than predicting no change. Barriers for electrons failed the same check (1.6 eV off, no better than no change), and oxynitrides, the interface's own dipole and the other properties are unchecked.", "properties": {"barrier for holes": {"bar": "missed, with an error in a change of 0.63 eV, where 0.5 was allowed and predicting no change gives 1.03", "least_change_taken_as_resolved": "0.65 eV"}}, "failed": {"barrier for electrons": "an error in a change of 1.63 eV, against a bar of 0.50 and 1.60 for predicting no change"}}, "known_limit": "Against 12 measured cases on GaN and SiC, ten of this method's conduction edges were within about 0.8 eV, as often high as low. MgO's was about 3 eV too low, and that of an oxide of Al and Ti 1.5 eV too high. So a change in the barrier for electrons between insulators was no better than predicting none.", "caveats": ["By our own rule, a cell is partly crystallised if its cations' strongest Bragg peak is over half a perfect crystal's. Glassy ones have 0.15 to 0.4 of it, and some lie between.", "The hybrid's gaps of these glasses can miss those of real films by about 2 eV either way. Silica's is 9.9 eV against a measured 8.9 (Afanas'ev and Stesmans, 2000), and MgO's barriers on GaN are 2.3 eV for holes and 0.1 for electrons, against a measured 1.2 and 2.8 (Supardan and colleagues, 2019)."], "quench_ps": 14.4, "partly_crystallised": false, "density_g_cm3": 5.947, "optical_permittivity_zz": 3.952, "gap_ev": {"r2scan": 2.744, "hse06": 3.654, "dielectric_dependent_pbe0": 4.439, "dielectric_dependent_pbe0_with_vibrations": 4.59}, "cations": {"Ge": {"anions_around": 3.889, "median_bond_angstrom": 1.794}, "Ta": {"anions_around": 5.667, "median_bond_angstrom": 1.98}}, "largest_force_left_ev_angstrom": 0.048, "structure_from_learned_potential": {"lattice_angstrom": [[11.606, 0.0, 0.0], [0.0, 11.606, 0.0], [0.0, 0.0, 11.606]], "sites_fractional": [["Ge", 0.5059, 0.0503, 0.8584], ["O", 0.0568, 0.2223, 0.4423], ["O", 0.5107, 0.8603, 0.5702], ["Ge", 0.7443, 0.0747, 0.1842], ["O", 0.2817, 0.931, 0.0844], ["O", 0.0071, 0.8516, 0.6502], ["N", 0.9001, 0.7175, 0.7772], ["Ta", 0.1811, 0.5374, 0.898], ["O", 0.8838, 0.386, 0.4086], ["O", 0.7392, 0.7651, 0.1785], ["O", 0.1071, 0.6508, 0.5697], ["O", 0.874, 0.1362, 0.9617], ["O", 0.1633, 0.6642, 0.801], ["N", 0.4852, 0.7578, 0.104], ["Ta", 0.9601, 0.2128, 0.0932], ["Ge", 0.8062, 0.2721, 0.3516], ["Ta", 0.543, 0.7571, 0.9336], ["O", 0.3223, 0.2176, 0.6546], ["Ge", 0.1412, 0.2041, 0.3246], ["Ta", 0.5618, 0.2647, 0.0437], ["O", 0.2752, 0.1748, 0.0917], ["Ge", 0.0765, 0.9427, 0.3559], ["Ta", 0.018, 0.137, 0.5866], ["O", 0.7568, 0.6494, 0.4743], ["O", 0.5114, 0.9357, 0.9618], ["O", 0.2163, 0.1858, 0.8586], ["O", 0.4386, 0.3913, 0.01], ["Ta", 0.8416, 0.8713, 0.6902], ["N", 0.2632, 0.8318, 0.6382], ["O", 0.4114, 0.0042, 0.7495], ["N", 0.8739, 0.0622, 0.6696], ["N", 0.1645, 0.0568, 0.2812], ["Ge", 0.4107, 0.8668, 0.6822], ["Ge", 0.8103, 0.0159, 0.4356], ["O", 0.3173, 0.5988, 0.9711], ["Ta", 0.647, 0.7764, 0.5193], ["O", 0.83, 0.5037, 0.2147], ["N", 0.1568, 0.8222, 0.3864], ["N", 0.5783, 0.5682, 0.1897], ["Ta", 0.8033, 0.4959, 0.5089], ["Ge", 0.4376, 0.9265, 0.1297], ["O", 0.833, 0.9474, 0.8397], ["Ge", 0.4036, 0.2853, 0.5528], ["Ta", 0.0234, 0.6259, 0.7077], ["Ta", 0.7961, 0.1431, 0.8126], ["Ta", 0.9898, 0.9894, 0.9142], ["O", 0.7949, 0.9741, 0.0884], ["Ge", 0.1433, 0.9205, 0.6872], ["N", 0.6749, 0.3477, 0.3106], ["N", 0.9206, 0.5049, 0.6263], ["Ta", 0.3101, 0.2676, 0.9641], ["Ta", 0.8787, 0.8401, 0.1414], ["Ge", 0.2082, 0.2781, 0.7355], ["O", 0.7229, 0.9983, 0.3116], ["Ta", 0.434, 0.5536, 0.0777], ["O", 0.7936, 0.167, 0.4611], ["N", 0.4592, 0.1817, 0.9347], ["O", 0.7049, 0.757, 0.9252], ["O", 0.8493, 0.5641, 0.9895], ["O", 0.961, 0.8488, 0.9992], ["N", 0.0611, 0.0763, 0.0459], ["N", 0.8493, 0.1896, 0.2172], ["N", 0.477, 0.2161, 0.4457], ["N", 0.1459, 0.0518, 0.6085], ["N", 0.0769, 0.2897, 0.6592], ["O", 0.6275, 0.1335, 0.1128], ["N", 0.0414, 0.4842, 0.8109], ["O", 0.9613, 0.9174, 0.2527], ["O", 0.1225, 0.9369, 0.8388], ["Ta", 0.2114, 0.4225, 0.2014], ["N", 0.7679, 0.903, 0.5281], ["O", 0.6852, 0.2641, 0.9131], ["O", 0.3178, 0.6525, 0.4697], ["O", 0.2661, 0.3928, 0.8261], ["O", 0.6426, 0.0747, 0.7961], ["O", 0.9242, 0.36, 0.0257], ["O", 0.3869, 0.4306, 0.5951], ["O", 0.2079, 0.3856, 0.0386], ["O", 0.7296, 0.5179, 0.824], ["O", 0.5368, 0.5994, 0.942], ["O", 0.5855, 0.7676, 0.3597], ["O", 0.4764, 0.4576, 0.3771], ["O", 0.68, 0.3938, 0.0646], ["O", 0.9675, 0.0172, 0.4471], ["O", 0.0734, 0.2682, 0.1963], ["Ge", 0.6876, 0.4634, 0.2041], ["Ge", 0.9683, 0.3851, 0.7163], ["O", 0.5484, 0.635, 0.5672], ["N", 0.3254, 0.5312, 0.2015], ["O", 0.0843, 0.5772, 0.0206], ["N", 0.9614, 0.0957, 0.7607], ["Ge", 0.2056, 0.7515, 0.5094], ["O", 0.461, 0.7753, 0.7943], ["Ge", 0.1954, 0.0465, 0.1247], ["Ge", 0.5982, 0.7205, 0.216], ["Ta", 0.9611, 0.553, 0.1276], ["Ge", 0.7965, 0.6498, 0.868], ["N", 0.8484, 0.3085, 0.7861], ["O", 0.9614, 0.6989, 0.1796], ["O", 0.6836, 0.4219, 0.5636], ["O", 0.7068, 0.7743, 0.6812], ["Ge", 0.5244, 0.3152, 0.3381], ["O", 0.2495, 0.3124, 0.3215], ["O", 0.4862, 0.2903, 0.1927], ["Ta", 0.789, 0.3987, 0.918], ["Ta", 0.437, 0.5523, 0.4985], ["O", 0.0708, 0.4935, 0.2363]]}, "structure_after_r2scan": {"lattice_angstrom": [[11.507, 0.038, -0.058], [0.038, 11.873, -0.007], [-0.058, -0.007, 11.569]], "sites_fractional": [["Ge", 0.5112, 0.0457, 0.8534], ["O", 0.061, 0.2208, 0.4404], ["O", 0.5092, 0.8504, 0.5786], ["Ge", 0.7327, 0.0777, 0.1917], ["O", 0.2881, 0.9283, 0.0932], ["O", 0.007, 0.861, 0.6482], ["N", 0.9091, 0.7146, 0.7785], ["Ta", 0.1839, 0.5087, 0.9015], ["O", 0.8865, 0.3823, 0.4047], ["O", 0.746, 0.759, 0.1941], ["O", 0.1037, 0.6574, 0.5763], ["O", 0.8695, 0.129, 0.9604], ["O", 0.1673, 0.6369, 0.8081], ["N", 0.5032, 0.7901, 0.1142], ["Ta", 0.9548, 0.2059, 0.0923], ["Ge", 0.8041, 0.272, 0.3511], ["Ta", 0.5448, 0.7621, 0.948], ["O", 0.3247, 0.2188, 0.6372], ["Ge", 0.1417, 0.2081, 0.3187], ["Ta", 0.5699, 0.268, 0.0281], ["O", 0.2831, 0.1615, 0.0875], ["Ge", 0.0723, 0.9501, 0.3579], ["Ta", 0.0171, 0.1361, 0.5822], ["O", 0.7581, 0.6469, 0.479], ["O", 0.5232, 0.9388, 0.9586], ["O", 0.2238, 0.171, 0.8456], ["O", 0.4417, 0.3738, 0.9775], ["Ta", 0.8452, 0.8706, 0.6888], ["N", 0.26, 0.8316, 0.6439], ["O", 0.4128, 0.9996, 0.747], ["N", 0.8745, 0.0626, 0.6678], ["N", 0.1616, 0.0606, 0.2817], ["Ge", 0.4093, 0.8603, 0.6903], ["Ge", 0.8003, 0.0199, 0.4433], ["O", 0.3224, 0.5619, 0.9702], ["Ta", 0.647, 0.7699, 0.5266], ["O", 0.83, 0.5186, 0.2187], ["N", 0.1446, 0.8276, 0.3927], ["N", 0.5761, 0.5724, 0.1905], ["Ta", 0.8091, 0.4954, 0.5032], ["Ge", 0.4495, 0.943, 0.132], ["O", 0.8342, 0.9427, 0.8354], ["Ge", 0.3969, 0.2947, 0.5353], ["Ta", 0.0261, 0.6165, 0.7125], ["Ta", 0.7972, 0.1481, 0.8054], ["Ta", 0.9882, 0.9911, 0.9133], ["O", 0.7728, 0.9729, 0.0967], ["Ge", 0.1434, 0.925, 0.6893], ["N", 0.677, 0.3541, 0.3022], ["N", 0.9271, 0.5007, 0.6232], ["Ta", 0.3119, 0.2491, 0.9573], ["Ta", 0.8716, 0.8464, 0.1432], ["Ge", 0.2092, 0.2651, 0.7254], ["O", 0.7087, 0.0062, 0.3202], ["Ta", 0.4409, 0.5124, 0.0803], ["O", 0.79, 0.1708, 0.4638], ["N", 0.4685, 0.1737, 0.93], ["O", 0.7093, 0.7506, 0.9347], ["O", 0.8638, 0.5643, 0.9909], ["O", 0.9531, 0.8591, 0.0014], ["N", 0.0612, 0.0754, 0.0468], ["N", 0.8459, 0.1843, 0.2193], ["N", 0.4704, 0.235, 0.422], ["N", 0.1461, 0.0535, 0.6092], ["N", 0.0729, 0.2846, 0.6582], ["O", 0.6167, 0.156, 0.1334], ["N", 0.0279, 0.4741, 0.8222], ["O", 0.9559, 0.9226, 0.2531], ["O", 0.1226, 0.9366, 0.8413], ["Ta", 0.1947, 0.4283, 0.1897], ["N", 0.7628, 0.9035, 0.5315], ["O", 0.692, 0.2651, 0.9144], ["O", 0.3135, 0.6612, 0.4718], ["O", 0.2611, 0.3771, 0.8182], ["O", 0.6457, 0.0779, 0.7897], ["O", 0.9209, 0.3487, 0.0231], ["O", 0.3772, 0.4336, 0.5873], ["O", 0.2149, 0.3634, 0.0329], ["O", 0.7362, 0.5235, 0.8264], ["O", 0.5282, 0.609, 0.969], ["O", 0.5836, 0.7622, 0.3675], ["O", 0.4804, 0.4771, 0.3781], ["O", 0.6823, 0.4081, 0.0534], ["O", 0.9605, 0.0224, 0.4461], ["O", 0.0663, 0.2704, 0.1927], ["Ge", 0.6901, 0.4707, 0.1987], ["Ge", 0.966, 0.3811, 0.7146], ["O", 0.548, 0.6322, 0.5767], ["N", 0.3193, 0.5234, 0.1922], ["O", 0.1011, 0.5363, 0.0451], ["N", 0.9589, 0.0935, 0.7596], ["Ge", 0.2, 0.7568, 0.513], ["O", 0.4582, 0.7744, 0.8065], ["Ge", 0.1979, 0.0411, 0.1264], ["Ge", 0.5977, 0.7219, 0.2215], ["Ta", 0.9648, 0.5654, 0.1384], ["Ge", 0.804, 0.6518, 0.8712], ["N", 0.842, 0.308, 0.7791], ["O", 0.9749, 0.7127, 0.1688], ["O", 0.6921, 0.4213, 0.5592], ["O", 0.7137, 0.7683, 0.6845], ["Ge", 0.5225, 0.3405, 0.3256], ["O", 0.2449, 0.3182, 0.3073], ["O", 0.4883, 0.3503, 0.1719], ["Ta", 0.7978, 0.4036, 0.9163], ["Ta", 0.4319, 0.5599, 0.503], ["O", 0.0631, 0.5009, 0.2561]]}, "run_times": ["r²SCAN and HSE06 on the channel's crystal in our DFT code (8 atoms): 8 s on 16 vCPUs (Intel Xeon).", "melt, quench and vibrations of the glass with PET-MAD, 6 runs (107 atoms): 2,219 to 2,381 s each on 4 vCPUs (AMD EPYC).", "r²SCAN relaxation of the glass in our DFT code, 6 runs (107 atoms): 186 to 744 s each on 16 vCPUs (AMD EPYC, Intel Xeon).", "levels of the glass in our DFT code, once with HSE06 and twice with dielectric-dependent PBE0, 6 runs (107 atoms): 331 to 685 s each on 16 vCPUs (AMD EPYC, Intel Xeon).", "melt and quench of the insulator on the channel with PET-MAD, 10 runs (279 atoms): 1,032 to 4,275 s each on 16 vCPUs (AMD EPYC, Intel Xeon).", "r²SCAN relaxation of the stack in our DFT code, 10 runs (375 atoms): 176 to 463 s each on 16 vCPUs (AMD EPYC, Intel Xeon)."]}